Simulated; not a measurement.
{"formula": "Y7AsP5", "space_group": "Cmcm", "property": "Bader charges", "method": {"name": "r²SCAN, with Bader's analysis of the density", "program": "our DFT code", "known_error": "In our tests on over 100 crystals, our DFT code's and VASP's mean charges of an element differed by 0.01 e in the median, and by about 0.3 e at most, in perchlorates, where our DFT code's match a calculation with all the electrons."}, "notes": ["Sites are numbered by element in the order of the structure's list, and are given only where an element's atoms differ by 0.05 e or more.", "A Bader charge is not an oxidation state: in a salt it's usually smaller, and in an alloy it also counts how the atoms share the space.", "Our own script averages the atoms' charges, and gives any maximum of the density on a bond between two like atoms of a non-metal or metalloid to those atoms.", "Electrons between the atoms, as in an electride, count as an atom's unless the density has a maximum there."], "caution": "The crystal's structure or ground state is in some doubt; see the notes after the results.", "values": {"mean_charges_e": {"Y": 1.71, "As": -2.0, "P": -1.99}, "charges_of_unlike_sites_e": {"Y1": 1.63, "Y2": 1.78, "Y3": 1.57, "Y4": 1.8, "P1": -1.93, "P2": -1.97, "P3": -2.03}, "mean_basin_volumes_Å3": {"Y": 16.8, "As": 38.4, "P": 31.1}}, "structure": {"cell": {"a": 4.004, "b": 13.205, "c": 23.548}, "sites": [["Y", "4c", 0, 0.4551, 0.25], ["Y", "8f", 0, 0.0895, 0.6048], ["Y", "8f", 0, 0.1784, 0.1755], ["Y", "8f", 0, 0.3633, 0.5354], ["As", "4c", 0, 0.7976, 0.25], ["P", "4a", 0, 0, 0], ["P", "8f", 0, 0.273, 0.0737], ["P", "8f", 0, 0.4563, 0.6455]], "relaxed_in": "r²SCAN", "starting_structure": "a calculated one from the Alexandria database"}, "ground_state": {"method": "r²SCAN", "program": "our DFT code", "energy_above_hull_meV_per_atom": 3, "magnetic_order": "ferromagnetic", "kind_of_order_is_decided_in_this_method": false}, "notes_on_the_results": {"notes": ["The remaining notes are on the crystal's structure and ground state.", "The magnetic order is undecided, since a rougher run with opposed spins, which are slight within the atomic spheres, ended near or below parallel spins and wasn't followed up. DFT often gives a metal weak moments that the real one lacks, so this one's may not be real."]}, "run_times": {"this_property": ["Our DFT code, r²SCAN single point with Bader charges, 2 runs (26 atoms, 192 k-points, spin-polarised): 3.3 to 3.4 min each on 16 vCPUs (Intel Xeon)."]}}